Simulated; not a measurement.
{"formula": "Cu2ZrF8", "space_group": "I222", "property": "refractive index and optical absorption", "method": {"name": "r²SCAN by independent particles, moved to HSE06's gap, without excitons, local fields, phonons or spin–orbit coupling", "program": "dft", "known_error": "We have no test on magnets, and in our tests on 54 other crystals with direct gaps over 1.2 eV, it missed the refractive index measured below the gap by 3% on average."}, "notes": ["The onsets share the error of HSE06's gap. In our tests on 44 magnetic insulators of 3d metals, HSE06 missed the measured gap, mostly an edge of absorption, by 0.7 eV on average, and was usually too wide.", "The remaining notes are on the crystal's structure and ground state.", "r²SCAN can choose the wrong magnetic order, or give one to a crystal that really has none."], "caution": "Some of these results are doubtful; see the notes after them.", "values": {"refractive_index_at_long_wavelengths": 1.52, "electronic_permittivity": 2.32, "refractive_index_at_589_nm": 1.53, "refractive_index_at_589_nm_by_polarisation": {"along a": 1.52, "along b": 1.53, "along c": 1.56}, "birefringence_at_long_wavelengths": 0.037, "birefringence_at_589_nm": 0.039, "abbe_number": 73, "onset_of_direct_absorption_at_1_per_μm_eV": 5.49, "onset_above_band_gap_eV": 0.05, "onset_of_direct_absorption_at_10_per_μm_eV": 5.95, "direct_absorption_at_589_nm_per_μm": 0, "efficiency_of_an_ideal_solar_cell_0.5_μm_thick_by_direct_absorption_percent": 0.0}, "structure": {"cell": {"a": 5.182, "b": 5.413, "c": 9.883}, "sites": [["Cu", "4i", 0, 0, 0.268], ["Zr", "2b", 0.5, 0, 0], ["F", "8k", 0.1698, 0.1973, 0.6022], ["F", "8k", 0.2203, 0.1415, 0.8642]], "relaxed_in": "r²SCAN", "starting_structure": "a calculated one from the Alexandria database"}, "ground_state": {"method": "r²SCAN", "program": "dft", "energy_above_hull_meV_per_atom": 38, "magnetic_order": "antiferromagnetic"}, "notes_on_the_results": {"notes": ["Every transition is moved up by 3.36 eV, which makes the least direct gap 5.49 eV, as in HSE06. The band gap in HSE06 is 5.44 eV, and without phonons nothing is absorbed between the two.", "The transition across r²SCAN's least direct gap is forbidden or nearly so: its Kane energy 2|p|²/m is under 0.01 eV. No transition at that point up to 3.0 eV higher has a mean Kane energy of 1 eV.", "The polarisations' onsets lie close together: their spread, from where one reaches 1 per μm to where all do, is 0.03 eV.", "Up to 12 eV, the mean ε₂, smoothed, has 6 peaks, of which the lowest in energy and the most prominent are 0.52 at 6.0 eV, 1.1 at 8.8 eV, 1.2 at 9.7 eV and 1.5 at 10.9 eV.", "The shift exceeds the gap that it corrects, so the strength of the absorption near the edge is uncertain. Where that absorption is strong, the index is uncertain too, even at long wavelengths. In a magnet one shift for all transitions is crude, and those within an ion's own shell, which colour many such crystals, are missing.", "The remaining notes are on the crystal's structure and ground state.", "Without a U, the gap in r²SCAN of a compound with moments on an open d shell can be several times too narrow."]}, "run_times": {"this_property": ["HSE06 single point with band energies (22 atoms, 32 k-points, bands at 1 k-point, spin-polarised): 4.7 min on 16 vCPUs (Intel Xeon).", "r²SCAN single point with independent-particle optics, 2 runs (22 atoms, 150 k-points, spin-polarised): 56 s (1 k-point for the optics, 41 empty bands) and 5.1 min (72 empty bands) on 16 vCPUs (AMD EPYC).", "Together these used 2.9 vCPU-hours."]}}